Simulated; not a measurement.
{"step": "SiBr* + H* → HBr* + Si*", "face": "TaSi₂(10-12)", "about": "Part of a network of reactions for the thermal atomic layer deposition of TaSi2 on itself. The slab was cut from the crystal at rev-vdW-DF2's lattice (a = 4.800, c = 6.586 Å), and is 7.6 Å thick, with its lowest 52% of atoms held and Si outermost. In rev-vdW-DF2 it had the lowest surface energy of 24 endings of 6 low-index faces that aren't polar, each in its smallest cell, at chemical potentials midway between those of the film's equilibria with its two neighbouring solids. In rev-vdW-DF2's tests of this slab with Cl, CO and an adatom, a finer k-mesh than the energies' moved an energy of adsorption by up to 0.009 eV (0.6%), a wider cell (where the site was the same) by 0.01 eV (0.7%), and more held layers by 0.06 eV (3.8%), where the percentages are of those energies' mean size.", "method": "Plane-wave PAW DFT in our DFT code. rev-vdW-DF2 made the structures and vibrations, from starts that learned potentials proposed, and r²SCAN+rVV10, optB88-vdW and RPBE are single points on those structures. optB88-vdW is close kin to rev-vdW-DF2, so their agreement shows little, and RPBE has no dispersion, so it binds large fragments too weakly. A star marks what is adsorbed. Each fragment is alone in its cell on a clean face, where a film that grows is crowded and rough. Energies are electronic, with no zero-point energy unless they say so. The slab is Ta27Si60, with its lowest 45 atoms held, in a cell of 1.53 nm² by 25 Å, with a dipole correction. Its k-mesh is 2×2 shifted for structures and 3×3 shifted for energies, which are extrapolated from a Gaussian smearing of 0.2 eV. Each energy had a search for lower electronic states. rev-vdW-DF2's also tested for a magnet, and the other methods have spin only where it found one. Wavenumbers are with the slab held still, so by the reduced mass the stretch of a bond to one of its atoms is too low, by up to about half where that atom is much the lighter. Reactants and products are each at their lowest found, and apart, from runs that aren't among those timed here. Atoms count as bonded within 1.22 times the sum of their covalent radii plus 0.1 Å, and hollows of different stacking aren't told apart.", "search": "The learned potential PET-MAD began 18 scans and 40 guesses with the bonds half made, and refined the lowest, which it also tried at 24 other places. Another learned potential climbed from 32 copies of the lowest tops. DFT tried 3 of the lowest paths, and a lower one may exist. Moves between sites and conformers are taken to be faster than the step. One calculator jumped between all these structures, which is the likely cause of any warning on its trajectory's energy.", "known_errors": ["Against 15 barriers of small molecules on Ru, Rh, Ir and NiAl, derived from measurements (three are those of functionals that match molecular beams, one of them RPBE), the mean absolute error was 0.41 eV (46% of the mean size) in rev-vdW-DF2, 0.50 (55%) in r²SCAN+rVV10, 0.35 (39%) in optB88-vdW and 0.16 (18%) in RPBE. On average rev-vdW-DF2 put the 7 from the gas 0.56 eV (77%) too low, the 5 splittings on the surface 0.29 eV (31%) too low and the 3 recombinations 0.28 eV (22%) too high. In rev-vdW-DF2, 29 differences between them of over 0.2 eV (0.87 on average) were 58% off, and 86% had the right sign. So rev-vdW-DF2 missed our pass mark (0.2 eV and 25%, with differences under 50% off and 85% right in sign). RPBE met it. Trends between faces are barely tested. No measured case had a halogen, a precursor or a large ligand, or was on Mo or a silicide.", "A random 162 steps were searched again on PET-MAD alone, about three times as hard and from another seed. In rev-vdW-DF2 its top was over 0.1 eV lower (about 14% of a typical barrier) in 24, and that much higher in 11. Only 10 of the lower ones were converged saddles that lead to the products, and those were at most 0.5 eV lower.", "As a test of the program alone, VASP made r²SCAN+rVV10 single points on the same structures for 1099 steps of smaller fragments without spin. Its barriers differed from our DFT code's by a mean 0.004 eV (0.6% of their mean size), and by at most 0.03."], "outcome": "The top is a saddle that was converged on DFT's forces, with a negative curvature along its mode. DFT relaxations from its two sides gave the structures before and after it. Those could stop at 0.05 eV/Å, so either may be a shelf and no true minimum. The Si–Br distance is already 3.11 Å in the minimum before this saddle, which is past what counts as a bond. ", "top_above_the_reactants_eV": {"rev-vdW-DF2": 1.75, "r²SCAN+rVV10": 1.86, "optB88-vdW": 1.74, "RPBE": 1.74, "range": "0.12 eV, 7% of their mean size (0.12 eV without RPBE)"}, "reaction_energy_eV": {"rev-vdW-DF2": 1.39, "r²SCAN+rVV10": 1.59, "optB88-vdW": 1.28, "RPBE": 1.21, "range": "0.38 eV, 28% of their mean size (0.31 eV without RPBE)", "signs": "agree"}, "rates": {"about": "By transition-state theory, at kT/h over the highest in free energy of the top and the two sides, with no tunnelling, diffusion or count of equivalent paths. Where two fragments meet, a constant is per site, and is to be multiplied by both coverages. The adsorbate's atoms vibrate harmonically on a rigid slab, with imaginary modes and those under 50 cm⁻¹ raised to that, which understates the entropy of what is loosely bound.", "°C": [200, 300, 400], "forward": {"rev-vdW-DF2_zero_point_change_to_the_top_eV": -0.1, "rev-vdW-DF2_prefactor_over_the_top_at_300_°C_per_s": "5.7e+12", "log10_rate_constant_per_s": {"rev-vdW-DF2": [-4.9, -1.8, 0.4], "r²SCAN+rVV10": [-6.1, -2.7, -0.3], "optB88-vdW": [-4.8, -1.7, 0.5], "RPBE": [-4.8, -1.7, 0.5], "range": [1.3, 1.0, 0.8], "range_without_RPBE": [1.3, 1.0, 0.8]}}, "backward": {"rev-vdW-DF2_zero_point_change_to_the_top_eV": -0.07, "rev-vdW-DF2_prefactor_over_the_top_at_300_°C_per_s": "8.3e+11", "log10_rate_constant_per_s": {"rev-vdW-DF2": [8.8, 9.4, 9.8], "r²SCAN+rVV10": [9.8, 10.2, 10.5], "optB88-vdW": [7.8, 8.5, 9.0], "RPBE": [7.0, 7.9, 8.5], "range": [2.8, 2.3, 2.0], "range_without_RPBE": [2.0, 1.7, 1.5]}}}, "in_rev-vdW-DF2": {"apart": {"SiBr*": "Si to 2 Si and 2 Ta", "H*": "H to 1 Si and 1 Ta", "HBr*": "no bond to the slab", "Si*": "Si to 3 Si and 1 Ta"}, "along_the_path": {"before": {"eV_against_the_top_on_the_structures_mesh": -1.46, "parting_Si1–Br2_Å": 3.11, "forming_Br2–H3_Å": 2.87, "bonded": "Si to 3 Si and 3 Ta; Br to 2 Ta; H to 1 Si"}, "top": {"eV_against_the_top_on_the_structures_mesh": 0.0, "parting_Si1–Br2_Å": 3.48, "forming_Br2–H3_Å": 1.65, "bonded": "Si to 3 Si and 3 Ta"}, "after": {"eV_against_the_top_on_the_structures_mesh": -0.08, "parting_Si1–Br2_Å": 4.21, "forming_Br2–H3_Å": 1.48, "bonded": "Si to 3 Si and 3 Ta"}}, "at_the_top": {"bonds_to_the_slab_Å": {"Si1–Si(s)": [2.38, 2.38, 2.43], "Si1–Ta(s)": [2.67, 2.87, 3.01]}, "own_bonds_Å": {"Br2–H3": 1.65}, "bader_charge_e": -0.46, "bader_charges_e": {"Si1": -0.12, "Br2": -0.36, "H3": 0.02}, "work_function_eV": {"clean": 4.94, "with_it": 5.1}, "d_band_centre_of_the_bonded_atoms_when_clean_eV": 0.61, "largest_move_of_a_slab_atom_Å": 1.28, "wavenumbers_cm-1": "138i 17 60 227 264 280 451 480 583", "structure_Å": "Si1 0.00 0.00 0.14; Br2 0.41 2.76 2.23; H3 1.32 3.31 0.97; Si(s) 0.52 -0.58 -2.11; Ta(s) 1.37 1.87 -1.19; Ta(s) -1.89 -1.68 -1.23; Ta(s) 2.68 -1.02 -0.76; Si(s) -2.32 0.67 -0.15; Si(s) 0.42 -2.34 0.08"}}, "notes_on_the_results": {"doubts": ["The top moves an atom of the slab by 1.28 Å, so it doesn't simply lie on the face as that was cut."]}, "run_times": ["a search for a fragment's poses with the learned potential PET-MAD (89 atoms): 201 s on 16 vCPUs (AMD EPYC).", "a search for a step's saddles with the learned potential PET-MAD (90 atoms): 2,000 s on 16 vCPUs (AMD EPYC).", "rev-vdW-DF2 search for a saddle and its ends in our DFT code, with the learned potential PET-MAD choosing the steps, 4 runs (90 atoms): 274 to 5,804 s each on 16 vCPUs (AMD EPYC).", "rev-vdW-DF2 relaxation of a slab in our DFT code (87 atoms): 36 s on 16 vCPUs (AMD EPYC).", "rev-vdW-DF2 single point on a slab in our DFT code, with a search for lower electronic states, 3 runs (87 to 90 atoms): 24 to 481 s each on 16 vCPUs (AMD EPYC).", "r²SCAN+rVV10 single point on a slab in our DFT code, with a search for lower electronic states, 2 runs (87 to 90 atoms): 135 to 155 s each on 16 vCPUs (AMD EPYC).", "optB88-vdW single point on a slab in our DFT code, with a search for lower electronic states, 2 runs (87 to 90 atoms): 43 to 61 s each on 16 vCPUs (AMD EPYC).", "RPBE single point on a slab in our DFT code, with a search for lower electronic states, 2 runs (87 to 90 atoms): 48 to 52 s each on 16 vCPUs (AMD EPYC).", "searches for saddles and their ends with a learned potential, and not DFT (90 atoms): 35 s on one shared H100.", "rev-vdW-DF2 force constants of an adsorbate by finite differences in our DFT code (90 atoms): 329 s on 16 vCPUs (AMD EPYC)."]}